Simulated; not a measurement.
{"formula": "GdNiSb2", "space_group": "P4/nmm", "property": "Bader charges", "method": {"name": "r²SCAN, with Bader's analysis of the density", "program": "our DFT code", "known_error": "In our tests on over 100 crystals, our DFT code's and VASP's mean charges of an element differed by 0.01 e in the median, and by about 0.3 e at most, in perchlorates, where our DFT code's match a calculation with all the electrons."}, "notes": ["A Bader charge is not an oxidation state: in a salt it's usually smaller, and in an alloy it also counts how the atoms share the space.", "Our own script averages the atoms' charges, and gives any maximum of the density on a bond between two like atoms of a non-metal or metalloid to those atoms.", "Electrons between the atoms, as in an electride, count as an atom's unless the density has a maximum there.", "The values leave out spin–orbit coupling.", "The remaining notes are on the crystal's structure and ground state.", "r²SCAN can choose the wrong magnetic order in a metal."], "structure": {"origin_choice": 2, "cell": {"a": 4.348, "c": 9.557}, "sites": [["Gd", "2c", 0.25, 0.25, 0.2396], ["Ni", "2a", 0.75, 0.25, 0], ["Sb", "2b", 0.75, 0.25, 0.5], ["Sb", "2c", 0.25, 0.25, 0.8646]], "relaxed_in": "r²SCAN", "starting_structure": "a calculated one from the Open Quantum Materials Database"}, "values": {"mean_charges_e": {"Gd": 1.56, "Ni": -0.37, "Sb": -0.6}, "mean_basin_volumes_Å3": {"Gd": 18.2, "Ni": 14.4, "Sb": 28.9}}, "ground_state": {"method": "r²SCAN", "program": "our DFT code", "energy_above_hull_meV_per_atom": 54, "magnetic_order": "antiferromagnetic"}, "run_times": {"this_property": ["Our DFT code, r²SCAN single point with Bader charges (8 atoms, 486 k-points, spin-polarised): 1.8 min on 4 vCPUs (AMD EPYC)."]}}